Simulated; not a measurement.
{"fragment": "CH3CH2CHC", "formula": "C4H6", "face": "ZrSi₂(021)", "about": "Part of a network of reactions for the thermal atomic layer deposition of ZrSi2 on itself. The slab was cut from the crystal at rev-vdW-DF2's lattice (a = 3.698, b = 14.789, c = 3.674 Å), and is 8.9 Å thick, with its lowest 56% of atoms held and Si outermost. In rev-vdW-DF2 it had the lowest surface energy, by only 2.8%, of 36 endings of 9 low-index faces that aren't polar, each in its smallest cell, at chemical potentials midway between those of the film's equilibria with its two neighbouring solids. In rev-vdW-DF2's tests of this slab with Cl, CO and an adatom, a finer k-mesh than the energies' moved an energy of adsorption by up to 0.02 eV (1.3%), a wider cell (where the site was the same) by 0.03 eV (2.3%), and more held layers by 0.10 eV (7.1%), where the percentages are of those energies' mean size. By rev-vdW-DF2's static energies this ending would take up more Si even at the film's Si-poor limit, so a lone fragment here binds to a face that would probably be partly covered.", "method": "Plane-wave PAW DFT. rev-vdW-DF2 made the structures and vibrations, from starts that learned potentials proposed, and r²SCAN+rVV10, optB88-vdW and RPBE are single points on those structures. optB88-vdW is close kin to rev-vdW-DF2, so their agreement shows little, and RPBE has no dispersion, so it binds large fragments too weakly. A star marks what is adsorbed. Each fragment is alone in its cell on a clean face, where a film that grows is crowded and rough. Energies are electronic, with no zero-point energy unless they say so. The slab is Zr18Si36, with its lowest 30 atoms held, in a cell of 0.92 nm² by 25 Å, with a dipole correction. Its k-mesh is 2×2 shifted for structures and 3×3 for energies, which are extrapolated from a Gaussian smearing of 0.2 eV. Each energy had a search for lower electronic states. rev-vdW-DF2's also tested for a magnet, and the other methods have spin only where it found one. Free molecules and solids were relaxed in rev-vdW-DF2 too, in cells and meshes of their own, and each method has one cutoff for them and the slab. Atoms count as bonded within 1.22 times the sum of their covalent radii plus 0.1 Å, and hollows of different stacking aren't told apart. Wavenumbers are with the slab held still, so by the reduced mass the stretch of a bond to one of its atoms is too low, by up to about half where that atom is much the lighter.", "search": "The learned potential PET-MAD relaxed 112 starts, which were made by docking it at random sites. It then tried 64 changes to the lowest. Another learned potential relaxed 144 more starts. DFT relaxed 5 of the proposed structures.", "known_errors": ["Against 9 binding energies of H, O and small molecules on Ru, Rh and Ir, derived from measurements, the mean absolute error was 0.33 eV (29% of the mean size) in rev-vdW-DF2, 0.49 (43%) in r²SCAN+rVV10, 0.33 (29%) in optB88-vdW and 0.29 (25%) in RPBE. In rev-vdW-DF2, all of them were too strong. RPBE's error is mostly that of NH₃ and two alkanes, which it binds too weakly or not at all. In rev-vdW-DF2, 7 differences between them of over 0.2 eV (0.61 on average) were 25% off, and 100% had the right sign. So rev-vdW-DF2 missed our pass mark (0.2 eV and 25%, with differences under 50% off and 85% right in sign). Trends between faces are barely tested. No measured case had a halogen, a precursor or a large ligand, or was on Mo or a compound.", "A random 75 early fragments were searched again, about three times as hard and from another seed. In rev-vdW-DF2 that found a state over 0.1 eV lower (3% of a mean formation energy) in 6 of them, by at most 0.8 eV. The larger ones among them had had about 50 to 65 starts on PET-MAD, where later ones have 112."], "formation_energy_eV": {"reaction": "4 CH4(g) → CH3CH2CHC* + 5 H2(g)", "rev-vdW-DF2": 3.16, "r²SCAN+rVV10": 3.64, "optB88-vdW": 3.11, "RPBE": 4.43, "range": "1.32 eV, 37% of their mean size (0.53 eV without RPBE)", "signs": "agree"}, "in_rev-vdW-DF2": {"bonded": "C to 1 Si and 2 Zr; C to 1 Zr", "bonds_to_the_slab_Å": {"C1–Si(s)": [1.85], "C1–Zr(s)": [2.33, 2.42], "C2–Zr(s)": [2.79]}, "own_bonds_Å": {"C1–C2": 1.38, "C2–C4": 1.51, "C4–C7": 1.53}, "bader_charge_e": -1.28, "bader_charges_e": {"C1": -1.28, "C2": -0.09, "C4": 0.05, "C7": 0.03}, "work_function_eV": {"clean": 4.95, "with_it": 4.43}, "d_band_centre_of_the_bonded_atoms_when_clean_eV": 1.31, "largest_move_of_a_slab_atom_Å": 0.24, "wavenumbers_cm-1": "59 67 128 190 203 238 349 422 493 558 749 816 867 1004 1040 1093 1222 1247 1294 1360 1404 1440 1441 1446 2879 2934 2946 2961 2999 3011", "poses_and_their_eV_above_it_on_the_structures_mesh": [["C to 1 Si and 2 Zr; C to 1 Zr", 0.0], ["C to 2 Si and 2 Zr; C to 1 Si", 0.05], ["C to 2 Si and 2 Zr; C to 1 Si", 0.08], ["C to 1 Si and 2 Zr; C to 1 Zr", 0.1], ["C to 1 Si and 2 Zr; C to 1 Zr", 0.16]], "structure_Å": "C1 0.00 0.00 0.51; C2 0.30 -0.98 1.43; H3 1.35 -1.29 1.51; C4 -0.57 -1.47 2.56; H5 -1.62 -1.21 2.36; H6 -0.26 -0.89 3.45; C7 -0.43 -2.96 2.87; H8 -0.81 -3.58 2.04; H9 -0.99 -3.22 3.78; H10 0.62 -3.23 3.03; Zr(s) 1.16 1.30 -1.03; Zr(s) -0.82 -1.68 -1.03; Si(s) -1.54 0.92 0.10"}, "run_times": ["a search for a fragment's poses with the learned potential PET-MAD (64 atoms): 601 s on 16 vCPUs (Intel Xeon).", "relaxations with a learned potential, and not DFT (64 atoms): 14 s on one shared H100.", "rev-vdW-DF2 relaxation of a slab, 6 runs (54 to 64 atoms): 18 to 189 s each on 16 vCPUs (AMD EPYC, Intel Xeon).", "rev-vdW-DF2 single point on a slab, with a search for lower electronic states, 4 runs (54 to 64 atoms): 11 to 355 s each on 16 vCPUs (AMD EPYC, Intel Xeon).", "r²SCAN+rVV10 single point on a slab, with a search for lower electronic states, 2 runs (54 to 64 atoms): 105 to 157 s each on 16 vCPUs (Intel Xeon).", "optB88-vdW single point on a slab, with a search for lower electronic states, 2 runs (54 to 64 atoms): 50 to 85 s each on 16 vCPUs (Intel Xeon).", "RPBE single point on a slab, with a search for lower electronic states, 2 runs (54 to 64 atoms): 16 to 37 s each on 16 vCPUs (AMD EPYC, Intel Xeon).", "rev-vdW-DF2 force constants of an adsorbate by finite differences in the DFT code, 2 runs (64 atoms): 171 to 306 s each on 16 vCPUs (AMD EPYC)."]}